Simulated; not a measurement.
{"formula": "Tl2CuAuCl6", "space_group": "I4/mmm", "property": "orbital make-up of the electronic states", "method": {"name": "r²SCAN+rVV10, with Löwdin's projections of the states", "program": "our DFT code", "known_error": "In our tests on 61 crystals, our DFT code and VASP agreed within 0.05 eV on a centre and 1 point on a share nine times in ten, but another choice of orbitals often changes a share by 10 to 60% of itself, and typically moves a centre by 0.1 eV, or by 0.3 for an early metal's d and 0.7 for a metal's p."}, "notes": ["Our DFT code projects the states on free atoms' orbitals, made orthogonal by Löwdin's method, and our own script averages over energy, so counts and shares are approximate.", "A shell's centre is the mean energy of the middle 80% of its filled states, over all its element's atoms, and its marks are the means around their 10% and 90% points. Its count includes its share of the bonds, so a formally empty shell has one too.", "Energies are from the valence-band top, and states are counted down to −12 eV, or −17 for Tl 6s, Tl 6p and Cl 3p. A shell may have gaps between its marks, so its centre is a mean and needn't be a level. Weight in a distant band can pull a mark far out, and the centre too.", "The shares of the highest filled and the lowest empty state are means over any states that are degenerate with them. Those within 0.3 eV can differ, since a flatter band nearby can outweigh that state.", "The rest of the states lies in shells that aren't named, such as most elements' outer s, or in no orbital, as between the atoms. Most metals' empty p shells aren't projected on, so their neighbours' counts and shares take in part of that weight.", "These states are calculated without spin–orbit coupling, which would split Au 5d and Tl 6p, and could mix or swap the make-up of the band edges.", "The remaining notes are on the crystal's structure and ground state.", "r²SCAN binds monovalent Cu in halides too weakly against divalent Cu and the metal, by 0.3 to 0.5 eV for each Cu atom in our tests against measurement. So it makes the real CuCl, CuBr and CuI unstable, and halides with less Cu too stable.", "The ground state's two gaps alone don't show whether spin–orbit coupling has inverted the bands.", "r²SCAN+rVV10 puts Cu's and Ag's filled d levels too high, so such a compound's gap is typically 1 to 2 eV too narrow, and can close."], "values": {"filled_shells": {"Tl 6s": {"electrons_per_atom": 2.0, "centre_eV": -4.23, "lower_mark_eV": -5.7, "upper_mark_eV": -2.0}, "Tl 6p": {"electrons_per_atom": 0.7, "centre_eV": null, "lower_mark_eV": null, "upper_mark_eV": -1.9}, "Cu 3d": {"electrons_per_atom": 9.5, "centre_eV": -2.02, "lower_mark_eV": -4.1, "upper_mark_eV": -1.0}, "Au 5d": {"electrons_per_atom": 9.2, "centre_eV": -4.28, "lower_mark_eV": -6.5, "upper_mark_eV": -1.9}, "Cl 3p": {"electrons_per_atom": 5.4, "centre_eV": -3.24, "lower_mark_eV": -5.8, "upper_mark_eV": -1.6}}, "shares_within_0.3_eV_of_the_valence_band_top_percent": {"Cu 3d": 42, "Cl 3p": 39, "Au 5d": 7, "the rest": 12}, "shares_within_0.3_eV_of_the_conduction_band_bottom_percent": {"Cl 3p": 56, "Au 5d": 29, "Cu 3d": 10, "the rest": 5}, "shares_of_the_highest_filled_state_percent": {"Cu 3d": 42, "Cl 3p": 42, "Au 5d": 6, "the rest": 10}, "shares_of_the_lowest_empty_state_percent": {"Cl 3p": 58, "Au 5d": 36, "Tl 6p": 1, "the rest": 6}}, "structure": {"cell": {"a": 6.913, "c": 10.37}, "sites": [["Tl", "4d", 0, 0.5, 0.25], ["Cu", "2a", 0, 0, 0], ["Au", "2b", 0, 0, 0.5], ["Cl", "4e", 0, 0, 0.2124], ["Cl", "8h", 0.2589, 0.2589, 0]], "relaxed_in": "r²SCAN+rVV10", "starting_structure": "a calculated one from the Alexandria database"}, "ground_state": {"method": "r²SCAN+rVV10", "program": "our DFT code", "energy_above_hull_meV_per_atom": 6, "magnetic_order": "none"}, "notes_on_the_results": {"notes": ["Part of Tl 6p lies far down, among the s bands, which pull its lower mark down to −15.9 eV, and can pull its centre too, which comes out at −5.89 eV, so neither is given as a value."]}, "run_times": {"this_property": ["Our DFT code, r²SCAN+rVV10 single point with density of states (10 atoms, 6×6×6 k-mesh, 11×11×11 k-mesh for the density of states): 23 s on 16 vCPUs (Intel Xeon)."]}}